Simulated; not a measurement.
{"formula": "C22H24N4O4Zn", "space_group": "P-1", "property": "band gap under pressure", "method": {"name": "r²SCAN+rVV10, from cells of slightly less and more volume with the shape and atoms relaxed, at 0 K", "program": "dft", "known_error": "In our tests of r²SCAN on nine mostly stiff crystals without moments, the gap's dE/d ln V was on average 1.0 eV from the measured one and its dE/dP 7 meV per GPa, though a soft crystal's error per GPa can be many times that."}, "notes": ["The remaining notes are on the crystal's structure and ground state.", "The gap in r²SCAN+rVV10 is typically 20 to 30% too narrow, by our tests."], "caution": "Some of these results are doubtful; see the notes after them.", "structure": {"cell": {"a": 6.21, "b": 9.044, "c": 10.099, "alpha": 86.32, "beta": 70.27, "gamma": 87.69}, "sites": [["N", "2i", 0.0613, 0.5457, 0.443], ["N", "2i", 0.2826, 0.1242, 0.8405], ["H", "2i", 0.0217, 0.3844, 0.2403], ["H", "2i", 0.1126, 0.1223, 0.6976], ["H", "2i", 0.2138, 0.0746, 0.3872], ["H", "2i", 0.2437, 0.2703, 0.3548], ["H", "2i", 0.224, 0.4714, 0.8382], ["H", "2i", 0.2478, 0.5165, 1.0012], ["H", "2i", 0.2711, 0.573, 0.5603], ["H", "2i", 0.2275, 0.7055, 0.1987], ["H", "2i", 0.4464, 0.145, 0.2459], ["H", "2i", 0.3962, 0.2796, 0.5138], ["H", "2i", 0.4569, 0.5768, 0.8433], ["H", "2i", 0.4796, 0.1365, 0.9685], ["Zn", "1a", 0, 0, 0], ["C", "2i", -0.0045, 0.713, 0.812], ["C", "2i", 0.1276, 0.1592, 0.2087], ["C", "2i", 0.1433, 0.701, 0.8919], ["C", "2i", 0.2357, 0.6003, 0.4625], ["C", "2i", 0.2655, 0.1644, 0.3057], ["C", "2i", 0.2622, 0.1629, 0.7149], ["C", "2i", 0.2736, 0.5571, 0.8928], ["C", "2i", 0.3698, 0.7402, 0.2273], ["C", "2i", 0.3925, 0.6979, 0.3573], ["C", "2i", 0.4197, 0.2504, 0.6138], ["C", "2i", 0.4647, 0.1712, 0.8674], ["O", "2i", 0.1344, 0.037, 0.1527], ["O", "2i", 0.1815, 0.802, 0.9617]], "relaxed_in": "r²SCAN+rVV10", "starting_structure": "a measured one from the Crystallography Open Database"}, "values": {"gap_slope_with_pressure_meV_per_GPa": null, "gap_slope_with_log_volume_eV": null, "least_direct_gap_slope_with_log_volume_eV": null, "hydrostatic_bulk_modulus_GPa": null}, "ground_state": {"method": "r²SCAN+rVV10", "program": "dft", "energy_above_hull_meV_per_atom": 210, "band_gap_eV": 1.49, "magnetic_order": "none"}, "notes_on_the_results": {"notes": ["Under pressure the cell's shape doesn't follow smoothly, so the numbers that follow may be far off, and don't count as results. With 2% less and more volume (steps of 0.02 in ln V), and the shape and atoms relaxed, the pressure changes by +0.24 and −0.23 GPa, which is a bulk modulus of 11.7 GPa. Each 1% of volume changes a by 0.05%, b by −0.20% and c by 0.88%, and the angles too. The r²SCAN+rVV10 gap changes by +18 meV when squeezed and by −17 meV when stretched, so dE/d ln V is −0.88 eV and dE/dP is 74.8 meV per GPa. The least direct gap changes by +21 meV when squeezed and by −23 meV when stretched, so its dE/d ln V is −1.10 eV and its dE/dP is 94.4 meV per GPa.", "Its elastic constants didn't settle whether the structure is mechanically stable, and these results are for it with its symmetry kept.", "The remaining notes are on the crystal's structure and ground state.", "Its volume ends 6% smaller than in the measured structure from which it began. The calculation leaves out thermal and zero-point expansion."]}, "run_times": {"this_property": ["r²SCAN+rVV10 relaxation in a fixed cell, 11 runs (55 atoms, 72 k-points): from 19 s (1 step) to 80 s (11 steps) on 16 vCPUs (AMD EPYC), summing to 9.6 min.", "r²SCAN+rVV10 single point with band energies, 3 runs (55 atoms): from 9 s (20 k-points, bands at 37 k-points) to 12 s (24 k-points, bands at 36 k-points) on 16 vCPUs (AMD EPYC), summing to 33 s.", "Together these used 2.7 vCPU-hours."]}}